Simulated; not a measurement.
{"formula": "AlTiTaO6", "space_group": "P4_2nm", "property": "large polarons", "method": {"name": "r²SCAN, by Fröhlich's model and Feynman's solution of it, from the band masses, the Born charges and the vibrations at Γ", "program": "dft", "known_error": "In our tests on six simple semiconductors and halides, the electrons' coupling lay within 20% of the value that follows from measurements in five (listed by Devreese, arXiv:cond-mat/0004497) and was half of it in CuCl (whose measured phonon we took from memory), and holes, edges of d or f bands and compounds of Pb, Bi or Po weren't tested."}, "notes": ["Spin–orbit coupling is left out. Where an edge is made of the levels of Ta, other than s levels, it can change that carrier's mass severalfold, and the other values change with the mass.", "Masses are in electron masses, at the polar phonons' energy from each band edge, and α is the Fröhlich coupling. The model leaves out short-range forces, which can trap a carrier whatever its α.", "The remaining notes are on the crystal's structure and ground state.", "The gap in r²SCAN is typically 20 to 30% too narrow, by our tests."], "caution": "Some of these results are doubtful; see the notes after them.", "values": {"electron_frohlich_coupling": null, "electron_polaron_binding_meV": null, "electron_polaron_mass_m_e": null, "hole_frohlich_coupling": null, "hole_polaron_binding_meV": null, "hole_polaron_mass_m_e": null, "mean_longitudinal_polar_phonon_meV": null}, "structure": {"cell": {"a": 4.575, "c": 8.867}, "sites": [["Al", "2a", 0, 0, 0], ["Ti", "2a", 0, 0, 0.3311], ["Ta", "2a", 0, 0, 0.6661], ["O", "4c", 0.1918, 0.1918, 0.1624], ["O", "4c", 0.1955, 0.1955, 0.8379], ["O", "4c", 0.2008, 0.2008, 0.4988]], "relaxed_in": "r²SCAN", "starting_structure": "a calculated one from the Materials Project"}, "ground_state": {"method": "r²SCAN", "program": "dft", "energy_above_hull_meV_per_atom": 25, "magnetic_order": "none"}, "notes_on_the_results": {"notes": ["A vibration at Γ is imaginary, at 28i cm⁻¹, so the crystal would distort. That vibration's kinetic energy is 73% Ta and 27% Ti.", "ε∞ is 5.21. What follows is for the undistorted crystal, and leaves out any vibration that stays imaginary with the long wave's own field. By the others, 1/ε∞ − 1/ε₀, as a mean over directions, is 0.171. The longitudinal polar modes that screen most lie between 57 and 103 meV. Of all this, only ε∞ counts as a value.", "Electrons, at Γ: the conductivity mass is 1.6, and α uses ⟨√m⟩² = 1.7. Summed over the polar modes, α is 2.77, and with a mean phonon of 91 meV the length √(ħ/2mω) is 4.9 Å. That is only a few atomic spacings, so the model's values are rough, and the carrier may well trap itself and hop. The polaron is bound by 262 meV, and its mass is 2.9. None of these numbers for the electrons counts as a value, since the crystal would distort.", "Holes, at Γ: the conductivity mass is 1.8, and α uses ⟨√m⟩² = 1.9. Summed over the polar modes, α is 2.86, and with a mean phonon of 91 meV the length √(ħ/2mω) is 4.7 Å. The polaron is bound by 271 meV, and its mass is 3.4. So heavy a carrier, with so short a length, may really be a small polaron, which this model doesn't describe. None of these numbers for the holes counts as a value, since the crystal would distort."]}, "run_times": {"this_property": ["r²SCAN DFPT Γ-point phonons, permittivity and Born charges with their ground state (18 atoms, 72 k-points, further k-points of its own for the field's response): 30 s on 16 vCPUs (AMD EPYC).", "r²SCAN DFPT Γ-point phonons with their ground state (18 atoms, 294 k-points): 84 s on 16 vCPUs (AMD EPYC).", "r²SCAN single point with band energies (18 atoms, 75 k-points, bands at 49 k-points): 24 s on 4 vCPUs (AMD EPYC).", "Together these used 32 vCPU-minutes."]}}